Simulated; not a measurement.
{"formula": "SrHfP2", "space_group": "R3m", "property": "orbital make-up of the electronic states", "method": {"name": "r²SCAN, with Löwdin's projections of the states", "program": "our DFT code", "known_error": "In our tests on 61 crystals, our DFT code and VASP agreed within 0.05 eV on a centre and 1 point on a share nine times in ten, but another choice of orbitals often changes a share by 10 to 60% of itself, and typically moves a centre by 0.1 eV, or by 0.3 for an early metal's d and 0.7 for a metal's p."}, "notes": ["Our DFT code projects the states on free atoms' orbitals, made orthogonal by Löwdin's method, and our own script averages over energy, so counts and shares are approximate.", "A shell's centre is the mean energy of the middle 80% of its filled states, over all its element's atoms, and its marks are the means around their 10% and 90% points. Its count includes its share of the bonds, so a formally empty shell has one too.", "Energies are from the Fermi level, and states are counted down to −17 eV. A shell may have gaps between its marks, so its centre is a mean and needn't be a level. Weight in a distant band can pull a mark far out, and the centre too.", "Densities of states are of both spins, and are converged to about 5%, except beside narrow peaks and in dips. Those at the Fermi level are averaged over about 0.1 eV, so beside a steep edge they take in its tail.", "The rest of the states lies in shells that aren't named, such as most elements' outer s, or in no orbital, as between the atoms. Most metals' empty p shells aren't projected on, so their neighbours' counts and shares take in part of that weight.", "The empty d shell of Sr is projected on for the shares, and not for the counts.", "The d shell of Sr is wide enough to take in part of the neighbours' states, so its weight at the Fermi level can be too high.", "These states are calculated without spin–orbit coupling, which would split Hf 5d."], "structure": {"cell": {"a": 3.881, "c": 21.158}, "sites": [["Sr", "3a", 0, 0, 0], ["Hf", "3a", 0, 0, 0.1709], ["P", "3a", 0, 0, 0.5719], ["P", "3a", 0, 0, 0.7678]], "relaxed_in": "r²SCAN", "starting_structure": "a calculated one from the Alexandria database"}, "values": {"filled_shells": {"Hf 5d": {"electrons_per_atom": 2.7, "centre_eV": null, "lower_mark_eV": null, "upper_mark_eV": -1.5}, "P 3p": {"electrons_per_atom": 4.3, "centre_eV": -2.48, "lower_mark_eV": -4.1, "upper_mark_eV": -1.1}}, "states_at_the_fermi_level_per_eV_per_atom": 0.11, "mean_states_per_eV_per_atom_in_ranges_from_the_fermi_level": {"−1.5 to 0 eV": 0.38, "−0.3 to 0 eV": 0.12, "0 to 0.3 eV": 0.093, "0 to 1.5 eV": 0.31}, "shares_at_the_fermi_level_percent": {"P 3p": 50, "Hf 5d": 27, "Sr 4d": 19, "the rest": 4}, "states_at_the_fermi_level_per_eV_per_atom_of_its_element": {"Sr 4d": 0.082, "Hf 5d": 0.12, "P 3p": 0.11}}, "ground_state": {"method": "r²SCAN", "program": "our DFT code", "energy_above_hull_meV_per_atom": 79, "magnetic_order": "none"}, "notes_on_the_results": {"notes": ["Part of Hf 5d lies far down, among the s bands, which pull its lower mark down to −9.1 eV, and can pull its centre too, which comes out at −3.35 eV, so neither is given as a value.", "Within 1.5 eV of the Fermi level the density of states, per eV and atom and averaged over about 0.1 eV, is highest (0.83) at the lower end of that range. Within 1.5 eV of the Fermi level it is lowest (0.087) at +0.10 eV.", "The remaining notes are on the crystal's structure and ground state.", "The crystal lies 79 meV per atom above another structure of this formula, one from Alexandria in space group R-3m."]}, "run_times": {"this_property": ["Our DFT code, r²SCAN single point with density of states, 2 runs (4 atoms, 11×11×11 k-mesh, 20×20×20 k-mesh for the density of states): 12 to 36 s each on 16 vCPUs.", "Of these, the runs added for the analysis of the shells (methods run: r²SCAN) used 3.2 vCPU-minutes.", "Of these, the runs added for the analysis of the Fermi level (methods run: r²SCAN) used 9.6 vCPU-minutes.", "A calculation may also rest on runs that weren't added for it."]}}